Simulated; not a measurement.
{"formula": "Ba2CaCuMn2F14", "space_group": "C2/c", "property": "relaxed structure and formation energy", "method": {"name": "r²SCAN+U (U = 3 eV on Cu and 1.7 eV on Mn)", "program": "dft", "known_error": "On oxides, oxysalts and halides of mono- and divalent Cu in our tests, each left out of the fit of its elements' energies, it missed measured formation enthalpies by 0.02 eV per atom on average. Its competing phases and elements may have used any of our builds. Put on one zero, their energies agreed within 0.13 meV per atom in nine of ten, but about one magnetic run in fifty ended in another state."}, "notes": ["A learned potential took the relaxation's first steps, and DFT finished it. No distortion of lower symmetry was looked for, except any that an order of spins or orbitals brings, so the crystal may be unstable against one.", "The hull is built from a list of measured and predicted phases of these elements, in the same method. Most of those were relaxed by a learned potential and then loosely by DFT, which in a few left the potential's cell as it was.", "The energies of the metals with a U, and of O₂, F₂ and Cl₂, each have a shift that is fitted to measured formation enthalpies.", "In our tests on fluorides of Cr and Co, the method favoured the metal's higher valence by about 0.2 eV per metal atom, which bears on the energy above the hull.", "A label such as F1 counts that element's sites, in the structure's order.", "The formation energy is relative to bcc Ba, fcc Ca, Cu's fitted energy, Mn's fitted energy and F₂'s fitted energy.", "Our list of phases has no other structure of this formula, so none was compared.", "The relaxed crystal is itself among the listed phases, one from the Materials Project.", "In our tests on five chlorides and bromides, the gap in r²SCAN with a U was up to 1.5 eV too narrow. We have tested no fluoride, whose gap may be several eV too narrow.", "r²SCAN+U can choose the wrong magnetic order, or give one to a crystal that really has none.", "Where Cu is beyond divalent, the gap and the moments can be false: r²SCAN with a U gave both to LaCuO₃, whose films are paramagnetic metals (Wang et al., arXiv:2504.07369, 2025)."], "caution": "Some of these results are doubtful; see the notes after them.", "values": {"formation_energy_eV_per_atom": -3.347, "energy_above_hull_meV_per_atom": 0, "band_gap_eV": 2.04, "gap_is_direct": false, "least_direct_gap_eV": 2.06, "density_g_per_cm3": 4.58, "volume_Å3_per_atom": 13.67, "magnetic_order": "ferrimagnetic", "kind_of_order_is_decided_in_this_method": false, "net_moment_μB_per_formula_unit": 7.0, "dimensions_of_bonding": 3, "is_polar": false, "nearest_neighbours_Å": {"Mn–F": 1.83, "Cu–F": 1.9, "Ca–F": 2.27, "Ba–F": 2.68}, "neighbours": {"Ba": "11 F at 2.68 to 3.17 Å [1 more F at 3.46 Å]", "Ca": "8 F (2 at 2.27, 4 at 2.36 and 2 at 2.46 Å)", "Cu": "6 F (2 at 1.90, 2 at 1.93 and 2 at 2.39 Å) [CuF₆ octahedron, uneven bonds, angles 84 to 96°]", "Mn": "6 F at 1.83 to 2.13 Å [MnF₆ octahedron, uneven bonds, angles 85 to 99°]", "F1": "1 Mn at 1.84 Å, 1 Ca at 2.36 Å and 1 Ba at 2.68 Å", "F2": "1 Cu at 1.90 Å, 1 Ca at 2.27 Å and 1 Ba at 2.73 Å", "F3": "1 Cu at 1.93 Å, 1 Mn at 2.08 Å (Cu–F–Mn 130°) and 1 Ba at 2.80 Å", "F4": "1 Mn at 1.88 Å, 1 Ca at 2.36 Å and 2 Ba at 2.98 and 3.17 Å", "F5": "1 Mn at 1.90 Å, 1 Cu at 2.39 Å (Mn–F–Cu 123°) and 2 Ba at 2.83 and 2.89 Å", "F6": "1 Mn at 2.13 Å, 1 Ca at 2.46 Å and 2 Ba at 2.71 and 2.75 Å", "F7": "1 Mn at 1.83 Å and 2 Ba at 2.75 and 3.00 Å"}, "shortest_distances_of_other_pairs_Å": {"Ca–Mn": 3.43, "Ba–Mn": 3.59, "Cu–Mn": 3.63, "Ca–Cu": 3.74, "Ba–Cu": 3.9}, "lowest_mixture_of_other_formulas": [{"formula": "BaMnF5", "space_group": "P2_12_12_1", "share_of_atoms": 0.7, "formation_energy_eV_per_atom": -3.454, "structure_is_from": "the Materials Project"}, {"formula": "CaCuF4", "space_group": "I4/mcm", "share_of_atoms": 0.3, "formation_energy_eV_per_atom": -3.088, "structure_is_from": "the Materials Project"}], "energy_above_that_mixture_meV_per_atom": -3}, "structure": {"cell": {"a": 13.663, "b": 5.392, "c": 14.866, "beta": 93.47}, "sites": [["Ba", "8f", 0.1887, 0.4425, 0.125], ["Ca", "4e", 0, 0.9276, 0.25], ["Cu", "4a", 0, 0, 0], ["Mn", "8f", 0.1215, 0.4829, 0.3777], ["F", "8f", 0.005, 0.4258, 0.6569], ["F", "8f", 0.0533, 0.0707, 0.1181], ["F", "8f", 0.0827, 0.2879, 0.4906], ["F", "8f", 0.1216, 0.22, 0.2943], ["F", "8f", 0.1366, 0.2351, 0.9537], ["F", "8f", 0.1609, 0.2756, 0.7725], ["F", "8f", 0.2496, 0.082, 0.5915]], "relaxed_in": "r²SCAN+U (U = 3 eV on Cu and 1.7 eV on Mn)", "before_relaxation": {"source": "a calculated one from the Materials Project", "space_group": "C2/c", "cell": {"a": 13.855, "b": 5.482, "c": 15.103, "beta": 93.49}, "sites": [["Ba", "8f", 0.188, 0.431, 0.1253], ["Ca", "4e", 0, 0.9191, 0.25], ["Cu", "4a", 0, 0, 0], ["Mn", "8f", 0.1229, 0.4772, 0.3765], ["F", "8f", 0.0047, 0.4302, 0.6557], ["F", "8f", 0.0537, 0.0629, 0.118], ["F", "8f", 0.0851, 0.2808, 0.4889], ["F", "8f", 0.1205, 0.2141, 0.2918], ["F", "8f", 0.141, 0.2418, 0.953], ["F", "8f", 0.161, 0.2825, 0.7724], ["F", "8f", 0.247, 0.0961, 0.5964]]}}, "notes_on_the_results": {"notes": ["Through its 11 F, Ba shares a face with 1 Mn, edges with 3 Ba, 3 Ca, 1 Cu and 3 Mn, and corners with 2 Ba, 2 Cu and 1 Mn. Through its 8 F, Ca shares edges with 6 Ba and 2 Mn, and corners with 2 Cu and 2 Mn. Through its 6 F, Cu shares edges with 2 Ba, and corners with 4 Ba, 2 Ca and 4 Mn. Through its 6 F, Mn shares a face with 1 Ba, edges with 3 Ba and 1 Ca, and corners with 1 Ba, 1 Ca and 2 Cu.", "The magnetic order is undecided, since the lowest states are too close to rank with confidence.", "Occupations of the d shells' natural orbitals, out of 1 for each spin, with U = 3 eV on Cu and 1.7 eV on Mn: Cu, majority 1.00 × 2, 0.99 × 3 and minority 1.00 × 2, 0.99 × 2, 0.22; Mn, majority 1.00 × 2, 0.99 × 2, 0.35 and minority 0.22, 0.13, 0.08, 0.07, 0.06.", "The electrons with a U may settle in several states, and this is the lowest that a search found in this cell.", "The band gap is indirect, from Γ to the zone-boundary point k = (1, 0, 0). Both edges of the gap belong to the majority spin. The least direct gap within one spin lies at Γ. Here k is in the reciprocal axes of the conventional cell."]}, "run_times": {"relaxation_and_ground_state": ["The learned potential PET-OMat, first guess at the structure, which DFT may not use (40 atoms): 11 s on 4 vCPUs (Intel Xeon).", "r²SCAN+U single point, 28 runs (spin-polarised): from 11 s (40 atoms, 12 k-points, light settings) to 86 s (80 atoms, 20 k-points, light settings) on 16 vCPUs (AMD EPYC), summing to 19 min.", "r²SCAN+U search for the lowest filling of the orbitals, 2 runs (40 atoms, 9 k-points, spin-polarised, light settings): 57 s to 2.0 min each on 4 vCPUs (AMD EPYC).", "r²SCAN+U relaxation, 3 runs (40 atoms, 24 k-points, spin-polarised): from 46 s to 52 s (both of those: 5 steps) on 16 vCPUs (AMD EPYC), summing to 2.4 min.", "r²SCAN+U single point with band energies, 2 runs (40 atoms, 80 k-points, spin-polarised): 66 s (bands at 33 k-points) and 90 s (bands at 52 k-points) on 16 vCPUs (AMD EPYC).", "Together these used 6.7 vCPU-hours."]}}